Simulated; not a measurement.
{"title": "The residual resistivity of TaN (WC type) with Si on sites of Ta, 11.8 for each 100 of all its sites, which is 24% of its Ta sites", "composition, at.%": {"Ta": 38.2, "N": 50.0, "Si": 11.8}, "the perfect crystal": "TaN (WC type), P-6m2 (187)", "series": ["The residual resistivity of TaN (WC type) with Si on sites of Ta", "The residual resistivity of TaN (WC type) with defects, about 12 for each 100 of all the crystal's sites", "The residual resistivity of nitrides with Si on sites of the other element, about 12 for each 100 of all the crystal's sites"], "method": "The Kubo–Greenwood formula, summed by our own script on the levels and velocities of plane-wave PAW DFT in VASP 6.6.1, in r²SCAN, PBEsol and LDA, all on structures that PBEsol relaxed at 520 eV on 2×2×2 k-points. Each method has one self-consistent run on each cell, on 8 other inequivalent k-points, at 400 eV, with a Gaussian smearing of 0.1 eV and the PBE PAW datasets N, Si and Ta. The runs have no spin, and no moments were tried. A periodic cell conducts perfectly by itself, so each one's conductivity, as a mean over directions, was summed with an added scattering rate η of 0.1 to 0.5 eV (a Lorentzian's half width), and fitted to 1/(ρ + aη) + cη. The result is the cells' mean ρ, and the extrapolation is our own. The atoms are at rest, so it leaves out phonons, as well as grain boundaries, surfaces, spin–orbit coupling and localisation beyond the cell.", "structures found by": "Three supercells of different shapes each had 102 Ta and 102 N sites. In each, 24 random Ta atoms were replaced by Si. Each cell was shaken and relaxed on the learned potential PET-MAD, and PBEsol then relaxed its atoms and its cell. The disorder is frozen in, and wasn't annealed. We didn't calculate whether the crystal would hold so much, or would hold it in this form, so a real film may instead have other defects, clusters or a second phase.", "our tests": "We compared about 680 of our results with about 3 defects for each 100 sites, in PBEsol, with the dilute limit by another method and program, which they needn't match exactly. In hosts with ample carriers, about 530 defects with no spin gave a median of 0.99 times that limit, with four fifths between 0.78 and 1.22 times, and all between 0.3 and 2.5. Another 70 weak scatterers, whose limit is under 5 µΩ·cm, gave 0.8 to 2.3 times, and 34 that were run with spin 0.2 to 1.9. In semimetals and other hosts with few carriers, 46 gave 0.1 to 3.3 times. That leaves out the cases that we call unresolved and ten whose guests lay in another place, and no larger amount was compared. The functionals share these errors, so their spread is no bound on them.", "lab check": "This method narrowly passed its lab check on crystals. r²SCAN (or PBEsol, for three with moments) was off by a factor of 1.32 on average, where our limit for passing is 1.35, against the measured residual resistivities of 21 crystals with 2 to 26% of vacancies or solutes. It gave 0.6 to 1.3 times the measured value, but 3.5 times for one nitride whose perfect crystal is unstable. It put in the right order all ten pairs that differ only in amount, and whose measured values differ by over 20%. None had interstitials or exchanged atoms, and none was of NiAl, TiN, Ru, Mo, Rh or Ir.", "doubts": ["Some of these results are doubtful; see the notes after them."], "results": {"r²SCAN": {"the residual resistivity, in µΩ·cm": 606, "the same from each cell alone, µΩ·cm": [805, 502, 511], "the same from η of 0.2 to 0.6 eV, µΩ·cm": 608, "the same for the perfect crystal, which should give zero, µΩ·cm": 268.8, "states at the Fermi level, per eV and atom": 0.17}, "PBEsol": {"the residual resistivity, in µΩ·cm": 533, "the same from each cell alone, µΩ·cm": [669, 457, 472], "the same from η of 0.2 to 0.6 eV, µΩ·cm": 538, "the same for the perfect crystal, which should give zero, µΩ·cm": 179.2, "states at the Fermi level, per eV and atom": 0.19, "the perfect crystal's states there": 0.033}, "LDA": {"the residual resistivity, in µΩ·cm": 532, "the same from each cell alone, µΩ·cm": [666, 461, 469], "the same from η of 0.2 to 0.6 eV, µΩ·cm": 537, "the same for the perfect crystal, which should give zero, µΩ·cm": 178.3, "states at the Fermi level, per eV and atom": 0.19, "the perfect crystal's states there": 0.033}}, "the methods' range, as % of their mean": 13, "the resistivity over the number of defects for each 100 of all the sites, µΩ·cm": {"r²SCAN": 52, "PBEsol": 45, "LDA": 45}, "each element's rough share of the states at the Fermi level within the atoms' spheres, in r²SCAN, %": {"Ta": 80, "N": 15, "Si": 5}, "the relaxed cells, in PBEsol": {"density, g/cm³": 12.4, "the perfect crystal's density, g/cm³": 15.2, "swelling over the perfect crystal with as many sites, % by volume (unsure by 0.5 points or more)": 0.2, "the largest principal strain of any cell against the perfect crystal, at equal volumes, % (unsure by up to 2 points)": 2.6, "rms move of the atoms from their sites, Å": 0.33, "shortest and typical distance from an atom of the first element to the nearest of the second, Å": {"Si–Si": [2.16, 2.75], "Si–Ta": [2.39, 2.62], "Si–N": [1.71, 1.84], "Ta–Ta": [2.73, 2.86], "Ta–N": [1.97, 2.13], "N–N": [2.3, 2.76]}}, "the first cell": {"vectors, Å": [[8.766, 0.037, -8.805], [5.806, 10.021, 5.788], [7.207, -7.519, 8.739]], "atoms, Å": [["N", 1.43, 0.79, 1.43], ["N", 7.23, -4.19, 7.32], ["N", 5.64, -1.73, 4.46], ["N", 4.44, 0.85, -1.48], ["N", 4.4, 0.84, 1.52], ["N", 4.37, 0.8, 4.28], ["N", 10.28, -4.19, 4.22], ["N", 10.1, -4.2, 7.36], ["N", 2.92, 3.43, 1.37], ["N", 8.81, -1.58, 1.33], ["N", 8.75, -1.73, 4.36], ["N", 8.68, -1.83, 7.06], ["N", 7.3, 0.88, -4.36], ["N", 7.32, 0.85, -1.49], ["N", 7.27, 0.83, 1.51], ["N", 7.25, 0.78, 4.34], ["N", 7.21, 0.8, 7.27], ["N", 5.8, 3.35, 1.5], ["N", 5.8, 3.32, 4.36], ["N", 4.39, 5.88, 4.48], ["N", 13.04, -4.07, 1.22], ["N", 13.1, -4.24, 4.52], ["N", 5.8, 3.35, -1.4], ["N", 11.59, -1.57, -1.49], ["N", 11.73, -1.7, 1.53], ["N", 11.63, -1.66, 4.45], ["N", 11.54, -1.79, 7.18], ["N", 11.48, -1.75, 10.33], ["N", 10.2, 0.88, -4.39], ["N", 10.28, 0.81, -1.59], ["N", 10.2, 0.83, 1.7], ["N", 10.19, 0.79, 4.42], ["N", 10.06, 0.78, 7.22], ["N", 10.14, 0.84, 10.35], ["N", 8.64, 3.75, -1.87], ["N", 8.8, 3.5, 1.86], ["N", 8.77, 3.24, 4.5], ["N", 8.69, 3.31, 7.3], ["N", 7.12, 5.8, 1.65], ["N", 7.22, 5.9, 4.48], ["N", 7.23, 5.83, 7.28], ["N", 15.9, -3.94, 1.19], ["N", 8.79, 3.34, -4.41], ["N", 14.49, -1.71, -1.68], ["N", 14.64, -1.38, 0.95], ["N", 14.8, -1.83, 4.79], ["N", 14.27, -1.65, 7.42], ["N", 13.12, 0.8, -1.9], ["N", 13.29, 0.72, 1.87], ["N", 13.12, 0.81, 4.53], ["N", 13.02, 0.84, 7.4], ["N", 13.01, 0.85, 10.34], ["N", 5.82, 8.38, 4.38], ["N", 11.58, 3.3, -4.37], ["N", 11.71, 3.42, -1.66], ["N", 11.7, 3.39, 1.51], ["N", 11.65, 3.28, 4.55], ["N", 11.6, 3.2, 7.39], ["N", 11.63, 3.33, 10.16], ["N", 10.14, 5.98, -1.55], ["N", 10.3, 5.92, 1.45], ["N", 10.37, 6.14, 4.82], ["N", 10.03, 5.86, 7.39], ["N", 10.17, 5.78, 10.09], ["N", 8.76, 8.3, 4.33], ["N", 2.88, -1.76, 1.6], ["N", 17.45, -1.86, 1.6], ["N", 17.32, -1.62, 4.3], ["N", 15.98, 0.93, 1.41], ["N", 16.09, 0.9, 4.17], ["N", 15.37, 0.54, 6.33], ["N", 8.86, 8.24, 1.76], ["N", 14.59, 3.39, -1.6], ["N", 14.52, 3.39, 1.49], ["N", 14.54, 3.38, 4.39], ["N", 14.46, 3.37, 7.19], ["N", 14.63, 3.15, 10.05], ["N", 8.67, -6.66, 7.37], ["N", 13.06, 5.89, -1.52], ["N", 13.05, 5.87, 1.32], ["N", 13.2, 5.95, 4.43], ["N", 7.33, -4.04, 1.49], ["N", 7.19, -4.12, 4.15], ["N", 11.67, 8.39, 1.42], ["N", 6.0, -1.57, -1.52], ["N", 5.5, -1.74, 1.09], ["N", 18.87, 0.86, 4.29], ["N", 11.56, 8.38, -1.49], ["N", 17.44, 3.35, 1.38], ["N", 17.44, 3.4, 4.28], ["N", 17.48, 3.42, 7.1], ["N", 11.61, -6.69, 4.41], ["N", 15.98, 5.87, 1.38], ["N", 16.0, 5.9, 4.3], ["N", 10.21, -4.16, 1.44], ["N", 14.53, 8.4, -1.52], ["N", 8.74, -1.61, -4.43], ["N", 8.78, -1.6, -1.45], ["N", 20.35, 3.39, 4.27], ["N", 14.51, -6.68, 1.33], ["N", 13.11, -4.12, -1.51], ["N", 11.58, -1.62, -4.55], ["Si", 2.58, 0.22, 0.06], ["Si", 8.7, -5.05, 6.25], ["Si", 7.5, -2.75, 2.92], ["Si", 10.15, -2.55, 11.27], ["Si", 8.69, 0.3, 8.5], ["Si", 6.79, 2.5, 0.06], ["Si", 14.39, -5.03, 3.28], ["Si", 13.36, -2.62, -2.96], ["Si", 12.93, -2.76, 2.52], ["Si", 11.43, -0.02, -0.38], ["Si", 11.98, 0.23, 8.94], ["Si", 10.23, 2.44, -5.45], ["Si", 9.09, 2.99, 0.12], ["Si", 9.05, 4.82, -3.43], ["Si", 8.65, 5.24, -0.91], ["Si", 8.7, 5.17, 1.36], ["Si", 14.79, -0.11, 2.24], ["Si", 14.68, -0.04, 4.8], ["Si", 14.63, 0.06, 7.8], ["Si", 12.98, 2.8, 0.22], ["Si", 11.72, 5.06, 2.25], ["Si", 11.66, 5.06, 4.41], ["Si", 9.92, 7.26, 6.17], ["Si", 16.07, 2.61, 9.03], ["Ta", 15.94, -7.48, -0.04], ["Ta", 5.85, -5.02, 5.79], ["Ta", 4.31, -2.53, 2.98], ["Ta", 2.96, -0.03, -2.81], ["Ta", 2.88, 0.0, 2.87], ["Ta", 8.79, -5.04, 2.92], ["Ta", 8.63, -4.93, 8.86], ["Ta", 7.31, -2.42, 0.02], ["Ta", 7.25, -2.61, 5.72], ["Ta", 13.05, -7.48, 2.87], ["Ta", 5.89, 0.02, -2.92], ["Ta", 5.84, 0.04, -0.04], ["Ta", 5.81, -0.13, 2.87], ["Ta", 5.81, -0.07, 5.73], ["Ta", 4.27, 2.48, 0.03], ["Ta", 4.3, 2.51, 2.91], ["Ta", 11.65, -4.94, -0.08], ["Ta", 11.69, -5.01, 2.86], ["Ta", 11.58, -5.04, 5.84], ["Ta", 10.26, -2.47, -2.96], ["Ta", 10.22, -2.4, -0.02], ["Ta", 10.25, -2.53, 2.89], ["Ta", 10.15, -2.6, 5.76], ["Ta", 10.07, -2.41, 8.67], ["Ta", 8.72, 0.12, -5.89], ["Ta", 8.78, 0.03, -2.93], ["Ta", 8.83, 0.15, 0.02], ["Ta", 8.74, -0.04, 2.92], ["Ta", 8.69, -0.08, 5.79], ["Ta", 7.3, 2.51, -2.84], ["Ta", 7.29, 2.5, 2.97], ["Ta", 7.26, 2.48, 5.83], ["Ta", 12.9, -2.37, 8.82], ["Ta", 5.75, 5.02, 2.99], ["Ta", 5.82, 5.03, 5.85], ["Ta", 14.53, -4.93, -0.05], ["Ta", 13.09, -2.37, -0.16], ["Ta", 13.06, -2.53, 5.87], ["Ta", 11.66, -0.03, -3.08], ["Ta", 11.68, -0.03, 2.99], ["Ta", 11.6, -0.05, 5.92], ["Ta", 11.54, -0.02, 11.71], ["Ta", 10.24, 2.55, -2.85], ["Ta", 10.22, 2.51, 3.0], ["Ta", 10.17, 2.45, 5.91], ["Ta", 10.17, 2.4, 8.78], ["Ta", 8.69, 5.01, 5.8], ["Ta", 8.67, 4.97, 8.74], ["Ta", 7.28, 7.5, 2.95], ["Ta", 7.31, 7.57, 5.84], ["Ta", 16.03, -2.37, -0.19], ["Ta", 15.66, -2.48, 2.74], ["Ta", 13.96, 0.43, -0.16], ["Ta", 13.11, 2.54, -3.01], ["Ta", 13.12, 2.5, 3.0], ["Ta", 13.03, 2.48, 5.92], ["Ta", 13.1, 2.49, 8.77], ["Ta", 13.08, 2.53, 11.65], ["Ta", 11.65, 5.05, -3.06], ["Ta", 11.56, 4.96, -0.23], ["Ta", 11.61, 4.97, 8.59], ["Ta", 10.03, 7.63, 0.08], ["Ta", 10.3, 7.52, 3.07], ["Ta", 17.45, -0.05, 2.79], ["Ta", 17.41, 0.07, 5.7], ["Ta", 15.95, 2.52, -0.07], ["Ta", 16.0, 2.57, 2.85], ["Ta", 16.01, 2.55, 5.76], ["Ta", 14.5, 5.0, -0.08], ["Ta", 14.55, 5.06, 2.89], ["Ta", 14.54, 5.07, 5.84], ["Ta", 13.11, 7.56, -2.96], ["Ta", 13.06, 7.56, -0.07], ["Ta", 13.15, 7.57, 2.86], ["Ta", 18.91, 2.54, 2.84], ["Ta", 18.88, 2.55, 5.74], ["Ta", 17.48, 5.08, 2.82], ["Ta", 15.97, 7.56, -0.08]]}, "notes_on_the_results": {"doubts": ["In r²SCAN the cells differ so much that the value is over 15% unsure.", "The perfect crystal should give zero, but gives 270 µΩ·cm in r²SCAN, 180 µΩ·cm in PBEsol and 180 µΩ·cm in LDA, as the fit can take low transitions between a crystal's own bands for scattering. So the method may not resolve this value, which could be much too high.", "The perfect crystal has few or slow carriers, which so few k-points sample poorly, so with few or weak defects the value may be off severalfold.", "In the relaxation up to 14 of a cell's atoms on sites moved by over 0.6 Å, so many of its defects may have changed their form, and the name says only how they began."]}, "run_times": ["relaxations with the learned potential PET-MAD, and not DFT, 4 runs (204 atoms): 33 to 858 s each on 4 vCPUs (AMD EPYC, Intel Xeon).", "PBEsol relaxation, in VASP, 9 runs (204 atoms): 914 to 4,720 s each on 32 vCPUs (AMD EPYC).", "r²SCAN single point with optical matrix elements, in VASP, 6 runs (204 atoms): 1,203 to 1,705 s each on 32 vCPUs (AMD EPYC, Intel Xeon).", "PBEsol single point with optical matrix elements, in VASP, 6 runs (204 atoms): 705 to 1,326 s each on 32 vCPUs (AMD EPYC, Intel Xeon).", "LDA single point with optical matrix elements, in VASP, 6 runs (204 atoms): 591 to 1,425 s each on 32 vCPUs (AMD EPYC)."]}